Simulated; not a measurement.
{"formula": "CsCeScS5", "space_group": "Cmcm", "property": "electric field gradients and quadrupole couplings", "method": {"name": "r²SCAN+rVV10", "program": "dft", "known_error": "In our tests on 74 crystals, 83 quadrupole couplings of various elements lay typically 10% from the measured ones, and within 25% four times in five, though small ones can be far off."}, "notes": ["The gradients are for atoms at rest. Vzz is the tensor's principal value of largest size. A coupling is the size of eQVzz/h, for the isotope's tabulated quadrupole moment Q (Stone, IAEA, INDC(NDS)-0833, 2021). A site's number counts its element's sites in the structure's order.", "Spin–orbit coupling is left out, which can move the gradients at and beside Ce. In our tests it moved some heavy elements' by next to nothing, and Bi's in Bi₂Se₃ by over half.", "The remaining notes are on the crystal's structure and ground state.", "r²SCAN leaves the 4f electron of trivalent Ce at the Fermi level, which can make an insulator a metal. A partly filled 4f shell has several states in r²SCAN, and a calculation can end in one that is up to 0.1 eV per atom above the lowest."], "caution": "The crystal's structure or ground state is in some doubt; see the notes after the results.", "structure": {"cell": {"a": 3.915, "b": 20.913, "c": 10.09}, "sites": [["Cs", "4c", 0, 0.1617, 0.25], ["Ce", "4c", 0, 0.3841, 0.25], ["Sc", "4a", 0, 0, 0], ["S", "4c", 0, 0.9789, 0.25], ["S", "8f", 0, 0.2, 0.647], ["S", "8f", 0, 0.4182, 0.5154]], "relaxed_in": "r²SCAN+rVV10", "starting_structure": "a guess, made by putting other elements into another crystal's structure, and relaxing or resizing it with learned potentials"}, "values": {"sites": {"Cs": {"Vzz_1e21_V_per_m2": 5.94, "asymmetry": 0.02, "isotope": "133Cs", "quadrupole_coupling_size_MHz": 0.493, "highest_NQR_line_MHz": 0.106}, "Ce": {"Vzz_1e21_V_per_m2": null}, "Sc": {"Vzz_1e21_V_per_m2": -1.25, "asymmetry": 0.43, "Vzz_axis": "along a", "isotope": "45Sc", "quadrupole_coupling_size_MHz": 6.65, "highest_NQR_line_MHz": 1.4}, "S1": {"Vzz_1e21_V_per_m2": 1.33, "asymmetry": 0.34, "isotope": "33S", "quadrupole_coupling_size_MHz": 2.22, "highest_NQR_line_MHz": 1.13}, "S2": {"Vzz_1e21_V_per_m2": 23.4, "asymmetry": 0.02, "isotope": "33S", "quadrupole_coupling_size_MHz": 39.3, "highest_NQR_line_MHz": 19.7}, "S3": {"Vzz_1e21_V_per_m2": -1.48, "asymmetry": 0.08, "isotope": "33S", "quadrupole_coupling_size_MHz": 2.48, "highest_NQR_line_MHz": 1.24}}}, "ground_state": {"method": "r²SCAN+rVV10", "program": "dft", "energy_above_hull_meV_per_atom": 0, "magnetic_order": "none"}, "notes_on_the_results": {"notes": ["In 10²¹ V/m², Vzz comes out as −13.3 (asymmetry 0.23) at Ce. That isn't given as a value, since the f shell may be partly filled, and this calculation can't be relied on for which of its orbitals are filled.", "The remaining notes are on the crystal's structure and ground state.", "At its size, the gap in r²SCAN+rVV10 is typically 20 to 40% too narrow, by our tests, and can be under half the real one.", "Its Ce comes out tetravalent, with no moment, which is doubtful in a compound without N, O, F or Cl: in our tests Ce was trivalent in all 30 such compounds that had a gap and a measured structure, though most of their formulas ask for that. So the real crystal, if it exists, may have moments on Ce, and then a narrower gap or none, whatever the method's usual error."]}, "run_times": {"this_property": ["r²SCAN+rVV10 single point with electric field gradients (16 atoms, 120 k-points): 13 s on 16 vCPUs (AMD EPYC)."]}}